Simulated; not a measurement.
{"formula": "SnP2H8Br6", "space_group": "Fm-3m", "property": "band gap", "method": {"name": "HSE06, without phonons or spin–orbit coupling, but for the values that name the coupling", "program": "dft", "known_error": ""}, "notes": ["The change that spin–orbit coupling makes to the gap is from HSE06 made self-consistent with it."], "values": {"band_gap_eV": 2.38, "gap_type": "direct", "valence_top_at": "Γ", "conduction_bottom_at": "Γ", "least_direct_gap_eV": 2.38, "band_gap_with_spin_orbit_eV": 2.27, "least_direct_gap_with_spin_orbit_eV": 2.27}, "structure": {"cell": {"a": 10.971}, "sites": [["Sn", "4a", 0, 0, 0], ["P", "8c", 0.25, 0.25, 0.25], ["H", "32f", 0.3236, 0.3236, 0.3236], ["Br", "24e", 0.2395, 0, 0]], "relaxed_in": "r²SCAN+rVV10", "starting_structure": "a calculated one, made by putting other elements into a structure from the Materials Project or the Crystallography Open Database and relaxing it with the learned potential PET-OMat"}, "ground_state": {"method": "r²SCAN+rVV10", "program": "dft", "energy_above_hull_meV_per_atom": 0, "band_gap_eV": 1.67, "band_gap_with_spin_orbit_eV": 1.58, "magnetic_order": "none"}, "run_times": {"this_property": ["HSE06 single point with band energies (17 atoms, 3×3×3 k-mesh, bands at 3 k-points): 15 s on 16 vCPUs (Intel Xeon).", "HSE06 single point (17 atoms, 16 k-points): 8 s on 16 vCPUs (Intel Xeon).", "HSE06+SOC single point (17 atoms, 16 k-points): 46 s on 16 vCPUs (Intel Xeon).", "Together these used 18 vCPU-minutes."]}}